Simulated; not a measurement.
{"formula": "Ba2CdIrO6", "space_group": "Fm-3m", "property": "orbital make-up of the electronic states", "method": {"name": "r²SCAN, with Löwdin's projections of the states", "program": "our DFT code", "known_error": "In our tests on 61 crystals, our DFT code and VASP agreed within 0.05 eV on a centre and 1 point on a share nine times in ten, but another choice of orbitals often changes a share by 10 to 60% of itself, and typically moves a centre by 0.1 eV, or by 0.3 for an early metal's d and 0.7 for a metal's p."}, "notes": ["Our DFT code projects the states on free atoms' orbitals, made orthogonal by Löwdin's method, and our own script averages over energy, so counts and shares are approximate.", "A shell's centre is the mean energy of the middle 80% of its filled states, over all its element's atoms, and its marks are the means around their 10% and 90% points. Its count includes its share of the bonds, so a formally empty shell has one too.", "What a shell has below the lowest energy that is counted, as in the 2s bands of N, O and F, is left out, so its count can be short.", "In our tests against measurement (in arXiv:1505.05245 and arXiv:2007.11150), r²SCAN put the d states of Zn and Cd 1.6 to 3.2 eV too high.", "Energies are from the valence-band top, and states are counted down to −12 eV, or −17 for Ba 5p and Cd 4d. A shell may have gaps between its marks, so its centre is a mean and needn't be a level. Weight in a distant band can pull a mark far out, and the centre too.", "The shares of the highest filled and the lowest empty state are means over any states that are degenerate with them. Those within 0.3 eV can differ, since a flatter band nearby can outweigh that state.", "The rest of the states lies in shells that aren't named, such as most elements' outer s, or in no orbital, as between the atoms. Most metals' empty p shells aren't projected on, so their neighbours' counts and shares take in part of that weight.", "The empty d shell of Ba is projected on for the shares, and not for the counts.", "The d shell of Ba is wide enough to take in part of the neighbours' states, so its weight in the filled states can be too high.", "These states are calculated without spin–orbit coupling, which would split Ba 5p and Ir 5d.", "The remaining notes are on the crystal's structure and ground state.", "With spin–orbit coupling a gap in r²SCAN is usually too narrow, so it needn't be nearer the real one than the gap without.", "The magnetic orders were compared without spin–orbit coupling, which is strong on Ir, and can change which is lowest.", "r²SCAN can choose the wrong magnetic order, or give one to a crystal that really has none."], "caution": "The crystal's structure or ground state is in some doubt; see the notes after the results.", "values": {"filled_shells": {"Ba 5p": {"electrons_per_atom": 5.9, "centre_eV": -11.34, "lower_mark_eV": -11.6, "upper_mark_eV": -10.6}, "Cd 4d": {"electrons_per_atom": 9.9, "centre_eV": -7.18, "lower_mark_eV": -7.9, "upper_mark_eV": -4.8}, "Ir 5d": {"electrons_per_atom": 6.0, "centre_eV": -4.99, "lower_mark_eV": -6.9, "upper_mark_eV": -0.3}, "O 2p": {"electrons_per_atom": 5.1, "centre_eV": -2.67, "lower_mark_eV": -6.3, "upper_mark_eV": -0.8}}, "shares_within_0.3_eV_of_the_valence_band_top_percent": {"O 2p": 59, "Ir 5d": 35, "Ba 5d": 3, "the rest": 3}, "shares_within_0.3_eV_of_the_conduction_band_bottom_percent": {"Ir 5d": 49, "O 2p": 42, "Ba 5d": 5, "the rest": 3}, "shares_of_the_highest_filled_state_percent": {"O 2p": 61, "Ir 5d": 35, "Ba 5d": 2, "the rest": 2}, "shares_of_the_lowest_empty_state_percent": {"Ir 5d": 50, "O 2p": 37, "Ba 5d": 7, "Cd 4d": 1, "the rest": 4}}, "structure": {"cell": {"a": 8.332}, "sites": [["Ba", "8c", 0.25, 0.25, 0.25], ["Cd", "4a", 0, 0, 0], ["Ir", "4b", 0.5, 0.5, 0.5], ["O", "24e", 0.2685, 0, 0]], "relaxed_in": "r²SCAN", "starting_structure": "a calculated one from the Alexandria database"}, "ground_state": {"method": "r²SCAN", "program": "our DFT code", "energy_above_hull_meV_per_atom": 0, "magnetic_order": "antiferromagnetic"}, "notes_on_the_results": {"notes": ["The highest energy at which Ba 5p holds most of the states is −11.10 eV, and the next band begins 2.95 eV above that.", "The remaining notes are on the crystal's structure and ground state.", "Without a U, the gap in r²SCAN of a compound with moments on an open d shell can be several times too narrow."]}, "run_times": {"this_property": ["Our DFT code, r²SCAN single point with density of states, 2 runs (20 atoms, 100 k-points, 700-point k-mesh for the density of states, spin-polarised): 86 to 91 s each on 16 vCPUs (Intel Xeon).", "Of these, the runs added for the analysis of the shells (methods run: r²SCAN) used 24 vCPU-minutes.", "Of these, the runs added for the analysis of the band edges (methods run: r²SCAN) used 23 vCPU-minutes.", "A calculation may also rest on runs that weren't added for it."]}}